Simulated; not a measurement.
{"formula": "LiTlZn2Br6", "space_group": "C2/c", "property": "electric field gradients and quadrupole couplings", "method": {"name": "r²SCAN+rVV10", "program": "dft", "known_error": "In our tests on 74 crystals, 83 quadrupole couplings of various elements lay typically 10% from the measured ones, and within 25% four times in five, though small ones can be far off."}, "notes": ["The gradients are for atoms at rest. Vzz is the tensor's principal value of largest size. A coupling is the size of eQVzz/h, for the isotope's tabulated quadrupole moment Q (Stone, IAEA, INDC(NDS)-0833, 2021). A site's number counts its element's sites in the structure's order.", "Spin–orbit coupling is left out, which can move the gradients at and beside Tl. In our tests it moved some heavy elements' by next to nothing, and Bi's in Bi₂Se₃ by over half.", "We haven't compared a gradient at Tl with measurement, so the known error doesn't cover it.", "The remaining notes are on the crystal's structure and ground state.", "Without spin–orbit coupling, the gap in r²SCAN+rVV10 of a halide of Tl or Pb is typically about 10% too narrow."], "caution": "Some of these results are doubtful; see the notes after them.", "structure": {"cell": {"a": 14.05, "b": 12.425, "c": 7.533, "beta": 111.96}, "sites": [["Li", "4e", 0, 0.1881, 0.25], ["Tl", "4e", 0, 0.8374, 0.25], ["Zn", "8f", 0.1939, 0.4334, 0.7017], ["Br", "8f", 0.1221, 0.0561, 0.1686], ["Br", "8f", 0.1333, 0.2686, 0.536], ["Br", "8f", 0.1323, 0.4208, 0.9693]], "relaxed_in": "r²SCAN+rVV10", "starting_structure": "a calculated one from the Alexandria database"}, "values": {"sites": {"Li": {"Vzz_1e21_V_per_m2": -0.058, "asymmetry": 0.69, "isotope": "7Li", "quadrupole_coupling_size_MHz": 0.056, "highest_NQR_line_MHz": 0.03}, "Tl": {"Vzz_1e21_V_per_m2": -9.51, "asymmetry": 0.23}, "Zn": {"Vzz_1e21_V_per_m2": 1.86, "asymmetry": 0.99, "isotope": "67Zn", "quadrupole_coupling_size_MHz": 5.48, "highest_NQR_line_MHz": 1.45}, "Br1": {"Vzz_1e21_V_per_m2": 23.0, "asymmetry": 0.21, "Vzz_axis": "towards a neighbouring Zn", "isotope": "79Br", "quadrupole_coupling_size_MHz": 172, "highest_NQR_line_MHz": 86.5}, "Br2": {"Vzz_1e21_V_per_m2": 24.9, "asymmetry": 0.18, "Vzz_axis": "towards a neighbouring Zn", "isotope": "79Br", "quadrupole_coupling_size_MHz": 186, "highest_NQR_line_MHz": 93.3}, "Br3": {"Vzz_1e21_V_per_m2": -25.7, "asymmetry": 0.89, "Vzz_axis": "at 89° to its shortest bond (to Zn)", "isotope": "79Br", "quadrupole_coupling_size_MHz": 192, "highest_NQR_line_MHz": 108}}}, "ground_state": {"method": "r²SCAN+rVV10", "program": "dft", "energy_above_hull_meV_per_atom": 60, "magnetic_order": "none"}, "notes_on_the_results": {"notes": ["By Löwdin's projections, Br1's p orbital along the axis of Vzz holds 1.77 electrons, and the two across it 1.90 each on average; Br2's p orbital along the axis of Vzz holds 1.78 electrons, and the two across it 1.92 each on average; Br3's p orbital along the axis of Vzz holds 1.98 electrons, and the two across it 1.81 each on average. These counts move charge from anions to cations, so they compare only between sites with like neighbours, and to about 0.03 electron. In our tests an imbalance of under 0.2 electron followed the gradient poorly.", "Where the asymmetry is near 1, Vzz's sign and axis say little.", "The remaining notes are on the crystal's structure and ground state.", "The crystal's relaxation moved far from the starting structure."]}, "run_times": {"this_property": ["r²SCAN+rVV10 single point with electric field gradients (20 atoms, 75 k-points): 21 s on 16 vCPUs (Intel Xeon).", "r²SCAN+rVV10 single point (20 atoms, 75 k-points): 24 s on 16 vCPUs (Intel Xeon).", "Together these used 12 vCPU-minutes."]}}